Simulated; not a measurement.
{"formula": "K2PtCl4", "space_group": "P4/mmm", "property": "electronic permittivity and Born charges", "method": {"name": "HSE06 perturbation theory, with the ions held, on the structure from r²SCAN+rVV10", "program": "dft", "known_error": "In our tests of HSE06 on 19 crystals without moments, the electronic permittivity was typically 2% from the measured one, and at worst 35% too low."}, "notes": ["The indices and the reflectance, at normal incidence, hold well below the gap and above the vibrations, and the polarisability is by Clausius and Mossotti's relation. A single permittivity is a mean over directions, and the single index and the reflectance follow from the mean electronic permittivity. The principal indices are listed lowest first, and the birefringence is their spread.", "Tensors have x along a and y in the plane of a and b, and a Born tensor is that of the atom at its site's listed position, with a row for each direction of the field.", "The structure's stability wasn't tested in HSE06.", "The values leave out spin–orbit coupling.", "The remaining notes are on the crystal's structure and ground state.", "In our tests on compounds of Rh, Ir, Pd, Pt or Au with oxygen or a halogen, the gap in r²SCAN+rVV10 was typically 30 to 50% narrower than HSE06's, which may itself be too wide.", "With spin–orbit coupling a gap in r²SCAN+rVV10 is usually too narrow, so it needn't be nearer the real one than the gap without."], "structure": {"cell": {"a": 6.958, "c": 4.045}, "sites": [["K", "2e", 0, 0.5, 0.5], ["Pt", "1a", 0, 0, 0], ["Cl", "4j", 0.2351, 0.2351, 0]], "relaxed_in": "r²SCAN+rVV10", "starting_structure": "a measured one from the Crystallography Open Database"}, "values": {"electronic_permittivity": 2.67, "refractive_index": 1.63, "principal_refractive_indices": [1.554, 1.674, 1.674], "birefringence": 0.12, "reflectance_below_the_gap": 0.058, "electronic_polarisability_Å3_per_formula_unit": 16.7, "electronic_permittivity_tensor": [[2.8, 0, 0], [0, 2.8, 0], [0, 0, 2.41]], "born_charges_e": [{"site": "K", "mean": 1.18, "tensor": [[0.7, 0, 0], [0, 1.57, 0], [0, 0, 1.26]]}, {"site": "Pt", "mean": 0.66, "tensor": [[1.09, 0, 0], [0, 1.09, 0], [0, 0, -0.21]]}, {"site": "Cl", "mean": -0.75, "tensor": [[-0.84, -0.31, 0], [-0.31, -0.84, 0], [0, 0, -0.58]]}]}, "measured": ["Measured: refractive index 1.683 (at 589 nm, in the basal plane).", "Measured: refractive index 1.682 (single crystal, middle principal value)."], "ground_state": {"method": "r²SCAN+rVV10", "program": "dft", "energy_above_hull_meV_per_atom": 16, "magnetic_order": "none"}, "run_times": {"this_property": ["HSE06 single point (7 atoms, 24 k-points): 7 s on 16 vCPUs (AMD EPYC).", "HSE06 DFPT permittivity and Born charges with their ground state (7 atoms, 24 k-points, further k-points of its own for the field's response): 27 s on 16 vCPUs (AMD EPYC).", "Together these used 9.1 vCPU-minutes."]}}